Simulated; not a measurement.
{"formula": "Eu6TeO12", "space_group": "R-3", "property": "band gap", "method": {"name": "HSE06, without phonons or spin–orbit coupling", "program": "dft", "known_error": "We have no test on trivalent europium, whose empty 4f level may set the gap, and in our tests on three chalcogenides of divalent europium, whose gaps start from 4f levels, HSE06 was 1 to 1.5 eV narrower than the measured gap."}, "notes": ["Spin–orbit coupling, which is left out, splits a partly filled f shell, and may change this gap markedly.", "The remaining notes are on the crystal's structure and ground state.", "r²SCAN puts Eu's filled 4f levels too high, which narrows the gap of a compound of divalent Eu or closes it, and its volume can be 5% too small. It also binds trivalent Eu too weakly, by about 0.6 eV for each Eu atom beyond its usual error, in our test against measurement.", "r²SCAN can choose the wrong magnetic order, or give one to a crystal that really has none."], "caution": "The crystal's structure or ground state is in some doubt; see the notes after the results.", "values": {"band_gap_eV": 3.21, "gap_type": "direct", "valence_top_at": "Γ", "conduction_bottom_at": "Γ", "least_direct_gap_eV": 3.21, "band_gap_with_spin_orbit_eV": null}, "structure": {"cell": {"a": 9.94, "c": 9.584}, "sites": [["Eu", "18f", 0.0459, 0.2556, 0.6495], ["Te", "3a", 0, 0, 0], ["O", "18f", 0.0325, 0.2262, 0.4023], ["O", "18f", 0.0443, 0.1834, 0.8914]], "relaxed_in": "r²SCAN", "starting_structure": "a guess, made by putting other elements into another crystal's structure, and relaxing or resizing it with learned potentials"}, "ground_state": {"method": "r²SCAN", "program": "dft", "energy_above_hull_meV_per_atom": 0, "band_gap_eV": 0.26, "band_gap_with_spin_orbit_eV": 0.27, "magnetic_order": "ferromagnetic"}, "notes_on_the_results": {"notes": ["Both edges belong to the majority spin.", "HSE06 with spin–orbit coupling isn't set up here for magnets. The change that the coupling makes in r²SCAN would leave a gap of 3.21 eV, but what it does to this partly filled shell there needn't hold in HSE06.", "The remaining notes are on the crystal's structure and ground state.", "Its Eu has a moment of about 6 μB, which marks it as trivalent, or nearly so. The real trivalent ion has no moment in its ground state, since its orbital moment, which is left out here, cancels its spin. r²SCAN also puts its one empty majority-spin 4f level at or just above the Fermi level, which closes any real gap or makes it far too narrow."]}, "run_times": {"this_property": ["HSE06 single point with band energies (19 atoms, 54 k-points, bands at 3 k-points, spin-polarised): 95 s on 16 vCPUs (AMD EPYC)."]}}